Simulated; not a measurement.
{"formula": "Na2InCrF8", "space_group": "Cmmm", "property": "relaxed structure and formation energy", "method": {"name": "r²SCAN+U (U = 1 eV on Cr)", "program": "dft", "known_error": "On oxides and halides with a U in our tests, it missed measured formation enthalpies by 0.03 eV per atom and volumes by 1% on average. Its competing phases and elements may have used any of our builds. Put on one zero, their energies agreed within 0.13 meV per atom in nine of ten, but about one magnetic run in fifty ended in another state."}, "notes": ["A learned potential took the relaxation's first steps, and DFT finished it. No distortion of lower symmetry was looked for, except any that an order of spins or orbitals brings, so the crystal may be unstable against one.", "The hull is built from a list of measured and predicted phases of these elements, in the same method. Most of those were relaxed by a learned potential and then loosely by DFT, which in a few left the potential's cell as it was.", "The energies of the metals with a U, and of O₂, F₂ and Cl₂, each have a shift that is fitted to measured formation enthalpies.", "In our tests on fluorides of Cr and Co, the method favoured the metal's higher valence by about 0.2 eV per metal atom, which bears on the energy above the hull.", "A label such as F1 counts that element's sites, in the structure's order.", "The formation energy is relative to bcc Na, tetragonal In, Cr's fitted energy and F₂'s fitted energy.", "Our list of phases has no other structure of this formula, so none was compared.", "In our tests on five chlorides and bromides, the gap in r²SCAN with a U was up to 1.5 eV too narrow. We have tested no fluoride, whose gap may be several eV too narrow.", "r²SCAN+U can choose the wrong magnetic order, or give one to a crystal that really has none."], "caution": "Some of these results are doubtful; see the notes after them.", "structure": {"cell": {"a": 6.939, "b": 7.164, "c": 6.45}, "sites": [["Na", "4k", 0, 0, 0.2608], ["In", "2b", 0.5, 0, 0], ["Cr", "2c", 0.5, 0, 0.5], ["F", "4g", 0.2107, 0, 0], ["F", "4h", 0.2301, 0, 0.5], ["F", "8n", 0, 0.3228, 0.2691]], "relaxed_in": "r²SCAN+U (U = 1 eV on Cr)", "before_relaxation": {"source": "a calculated one from the Alexandria database", "space_group": "Cmmm", "cell": {"a": 7.051, "b": 7.364, "c": 6.571}, "sites": [["Na", "4k", 0, 0, 0.2603], ["In", "2b", 0.5, 0, 0], ["Cr", "2c", 0.5, 0, 0.5], ["F", "4g", 0.2114, 0, 0], ["F", "4h", 0.2293, 0, 0.5], ["F", "8n", 0, 0.3246, 0.2682]]}}, "values": {"formation_energy_eV_per_atom": -2.967, "energy_above_hull_meV_per_atom": 27, "band_gap_eV": 3.51, "gap_is_direct": false, "least_direct_gap_eV": 3.55, "density_g_per_cm3": 3.78, "volume_Å3_per_atom": 13.36, "magnetic_order": "ferromagnetic", "kind_of_order_is_decided_in_this_method": false, "net_moment_μB_per_formula_unit": 3.0, "dimensions_of_bonding": 3, "is_polar": false, "nearest_neighbours_Å": {"Cr–F": 1.87, "In–F": 2.01, "Na–F": 2.22}, "neighbours": {"Na": "6 F (2 at 2.22, 2 at 2.23 and 2 at 2.31 Å) [NaF₆ octahedron, angles 82 to 93°]", "In": "6 F (2 at 2.01 and 4 at 2.15 Å) [InF₆ octahedron, angles 72 to 108°]", "Cr": "6 F (2 at 1.87 and 4 at 1.96 Å) [CrF₆ octahedron, angles 81 to 99°]", "F1": "1 In at 2.01 Å and 2 Na at 2.23 Å", "F2": "1 Cr at 1.87 Å and 2 Na at 2.22 Å", "F3": "1 Cr at 1.96 Å, 1 In at 2.15 Å and 1 Na at 2.31 Å"}, "shortest_distances_of_other_pairs_Å": {"Na–Na": 3.09, "In–Cr": 3.23, "Na–Cr": 3.8, "Na–In": 3.86}, "lowest_mixture_of_other_formulas": [{"formula": "NaCrF4", "space_group": "P2_1/c", "share_of_atoms": 0.5, "formation_energy_eV_per_atom": -3.074, "structure_is_from": "the Materials Project"}, {"formula": "NaInF4", "space_group": "P2_1", "share_of_atoms": 0.5, "formation_energy_eV_per_atom": -2.914, "structure_is_from": "our own calculations"}], "energy_above_that_mixture_meV_per_atom": 27}, "notes_on_the_results": {"notes": ["Another state ties with parallel spins, which are shown by convention.", "The lowest orders that were compared lie within 1 meV per magnetic atom of each other, so in this method the crystal would order only below about 10 K, if at all, unless other pairs of spins couple more strongly.", "Through its 6 F, Na shares edges with 2 Na, and corners with 4 In and 4 Cr. Through its 6 F, In shares edges with 2 Cr, and corners with 8 Na. Through its 6 F, Cr shares edges with 2 In, and corners with 8 Na.", "The magnetic order is undecided, since the lowest states are too close to rank with confidence.", "The gap depends on the order: in r²SCAN+U and on the same k-points, another state, with opposed spins and no net moment, has a gap that is 0.10 eV wider.", "Occupations of the d shells' natural orbitals, out of 1 for each spin, with U = 1 eV on Cr: Cr, majority 0.98 × 2, 0.97, 0.26, 0.22 and minority 0.21, 0.18, 0.10, 0.09, 0.06.", "The band gap is indirect, from the zone-boundary point k = (0, 1, 0) to a point near k = (0, 0.44, 0.5). Both edges of the gap belong to the majority spin. The least direct gap within one spin lies at a point near k = (0, 0.55, 0.5). Here k is in the reciprocal axes of the conventional cell."]}, "run_times": {"relaxation_and_ground_state": ["The learned potential PET-OMat, first guess at the structure, which DFT may not use (12 atoms): 9 s on 4 vCPUs (AMD EPYC).", "r²SCAN+U single point, 12 runs: from 8 s (12 atoms, 36 k-points, light settings) to 31 s (12 atoms, 256 k-points, spin-polarised) on 4 vCPUs, summing to 3.0 min.", "r²SCAN+U single point (24 atoms, 128 k-points, spin-polarised): 13 s on 16 vCPUs (Intel Xeon).", "r²SCAN+U relaxation (12 atoms, 60 k-points, spin-polarised, 6 steps): 9 s on 16 vCPUs (Intel Xeon).", "r²SCAN+U single point with band energies, 2 runs (12 atoms, 256 k-points, spin-polarised): 13 s (bands at 23 k-points) and 17 s (bands at 91 k-points) on 16 vCPUs (Intel Xeon).", "Together these used 26 vCPU-minutes."]}}